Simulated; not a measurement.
{"formula": "Y2IrTe", "space_group": "R-3m", "property": "relaxed structure and formation energy", "method": {"name": "r²SCAN+rVV10", "program": "our DFT code"}, "notes": ["A learned potential took the relaxation's first steps, and DFT finished it. No distortion of lower symmetry was looked for, except any that an order of spins or orbitals brings, so the crystal may be unstable against one.", "The values with spin–orbit coupling rest on a further run, with no atom moved. All the others leave it out. In our tests on six compounds, our DFT code and VASP differed by 0.01 eV per atom on average in the coupling's effect on the formation energy.", "The hull is built from a list of measured and predicted phases of these elements, in the same method. Most of those were relaxed by a learned potential and then loosely by DFT, which in a few left the potential's cell as it was.", "In our tests the cohesive energies of 22 transition metals missed by 0.4 eV per atom on average, and a compound carries its elements' errors in proportion.", "The states at the Fermi level are averaged over about 0.1 eV.", "The formation energy is relative to hcp Y (ferromagnetic in r²SCAN+rVV10, unlike the real metal; the moments lower that metal by about 40 meV per Y atom), fcc Ir and trigonal Te.", "Our list of phases has no other structure of this formula, so none was compared."], "values": {"formation_energy_eV_per_atom": -1.151, "energy_above_hull_meV_per_atom": 102, "cohesive_energy_eV_per_atom": 5.85, "band_gap_eV": 0.0, "states_at_fermi_level_per_eV_per_atom": 0.62, "unenhanced_sommerfeld_coefficient_mJ_per_K2_per_mol_of_atoms": 1.46, "density_g_per_cm3": 7.89, "volume_Å3_per_atom": 26.19, "magnetic_order": "none", "formation_energy_with_spin_orbit_eV_per_atom": -1.118, "band_gap_with_spin_orbit_eV": 0.0, "states_at_fermi_level_with_spin_orbit_per_eV_per_atom": 0.66, "dimensions_of_bonding": 3, "is_polar": false, "nearest_neighbours_Å": {"Y–Ir": 2.8, "Y–Te": 3.16}, "neighbours": {"Y": "3 Ir at 2.80 Å and 3 Te at 3.16 Å", "Ir": "6 Y at 2.80 Å [octahedron, angles 86 to 94°]", "Te": "6 Y at 3.16 Å [TeY₆ octahedron, angles 81 to 99°]"}, "shortest_distances_of_other_pairs_Å": {"Y–Y": 3.81}, "lowest_mixture_of_other_formulas": [{"formula": "Y6IrTe5", "space_group": "C2/m", "share_of_atoms": 0.6, "formation_energy_eV_per_atom": -1.528, "structure_is_by_analogy": true}, {"formula": "YIr", "space_group": "Pm-3m", "share_of_atoms": 0.4, "formation_energy_eV_per_atom": -0.84, "structure_is_from": "the Materials Project"}], "energy_above_that_mixture_meV_per_atom": 102}, "structure": {"cell": {"a": 4.108, "c": 21.502}, "sites": [["Y", "6c", 0, 0, 0.264], ["Ir", "3a", 0, 0, 0], ["Te", "3b", 0, 0, 0.5]], "relaxed_in": "r²SCAN+rVV10", "before_relaxation": {"source": "a calculated one from the Alexandria database", "space_group": "R-3m", "cell": {"a": 4.143, "c": 21.68}, "sites": [["Y", "6c", 0, 0, 0.2638], ["Ir", "3a", 0, 0, 0], ["Te", "3b", 0, 0, 0.5]]}}, "notes_on_the_results": {"notes": ["Through its 3 Te, Y shares edges with 3 Y, and corners with 9 Y (Y–Te–Y 81 to 180°). That count leaves out Ir.", "No lower state came from starting with parallel spins."], "on_the_method": {"known_error": "On compounds with a large volume per atom in our tests, it missed measured formation enthalpies by 0.06 eV per atom and volumes by 1.7% on average. Its competing phases and elements may have used any of our builds. Put on one zero, their energies agreed within 0.13 meV per atom in nine of ten, but about one magnetic run in fifty ended in another state."}}, "run_times": {"relaxation_and_ground_state": ["The learned potential PET-MAD, first guess at the structure, which DFT may not use (4 atoms): 11 s on 4 vCPUs (AMD EPYC).", "Our DFT code, r²SCAN+rVV10 single point, 4 runs (4 atoms): from 3 s (338 k-points, light settings) to 5 s (338 k-points, spin-polarised, light settings) on 4 vCPUs (AMD EPYC), summing to 17 s.", "Our DFT code, r²SCAN+rVV10 relaxation (4 atoms, 392 k-points, 5 steps): 6 s on 4 vCPUs (AMD EPYC).", "Our DFT code, r²SCAN+rVV10 relaxation (4 atoms, 2,048 k-points, 4 steps): 12 s on 16 vCPUs (Intel Xeon).", "Our DFT code, r²SCAN+rVV10 single point with band energies (4 atoms, 500 k-points, bands at 213 k-points): 6 s on 4 vCPUs (AMD EPYC).", "Our DFT code, r²SCAN+rVV10 single point with density of states (4 atoms, 1,372 k-points): 8 s on 4 vCPUs (AMD EPYC).", "Our DFT code, r²SCAN+rVV10+SOC single point with density of states (4 atoms, 1,372 k-points): 8 s on 16 vCPUs (AMD EPYC).", "Together these used 8.5 vCPU-minutes."]}}